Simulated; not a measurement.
{"material": "amorphous Mo₆₇Si₃₃", "family": "amorphous metals", "design": {"base": "Mo", "second": "Si", "second_percent": 33, "third": null, "third_percent": 0, "fourth": null, "fourth_percent": 0}, "nominal_atomic_percent": {"Mo": 67.0, "Si": 33.0}, "method": "One cell of this glass, which learned potentials quenched from the melt and DFT then relaxed. One cell's values scatter about the glass's. So fast a quench leaves more disorder than a real glass has, and the composition may really crystallise or unmix. VASP then calculated the cells in r²SCAN at one k-point, without spin. A cell counts as relaxed if no force is over 0.15 eV/Å. For the moduli, our DFT code relaxed the atoms of this cell further, to a tolerance of 0.01 eV/Å, in r²SCAN at one k-point, at VASP's volume and with spin treated as in VASP. No atom moved by more than 0.02 Å. Our DFT code then relaxed the atoms again under each of six strains, at ±1%. A cell gives no moduli if an atom then moves by over 0.15 Å. One k-point is coarse for a metal, so a finer mesh could move the moduli either way. The moduli are Voigt's averages, an upper bound. Neighbours are counted within the mean of their solid-angle shells, and their means are over the atoms. The mean bond length averages each kind of bond's median. The formation energy is from the elements' crystals and molecules, whose runs had their own cutoff and k-meshes, with no correction.", "check_against_measurements": {"summary": "Against measurements on amorphous metals, this method's mean error, and its root-mean-square error in a change, were: density 3% high and 9% (31 cases); Young's modulus 9% low and 17% (58 cases, and 2 with no value). Over amorphous materials of all sorts, they were 1% high and 2% for 50 bond lengths, and 1% high and 13% for 53 coordination numbers. No formation energy or thermal conductivity was compared. Magnetisations were compared almost only for alloys rich in Fe, Co and Ni. The spins start parallel, so a dilute alloy can keep a moment here and really be no ferromagnet, as Co₄₅Y₅₅ did, with 0.12 T. Moduli for which DFT relaxed the atoms under strain, as here, weren't compared with measurements. In those that were, a learned potential proposed how the atoms shift, which relaxes them less fully, and so gives stiffer values. So this record's method is probably further below measured moduli, on average, than that comparison shows.", "properties": {"density": {"bar": "missed, with an error in a change of 9%, against a bar of 5.5% and 80% for predicting no change", "least_change_taken_as_resolved": "10%"}, "Young's modulus": {"bar": "unchecked", "least_change_taken_as_resolved": "22%"}}}, "atoms_in_the_cell": {"Mo": 67, "Si": 33}, "density_g_per_cm3": 8.194, "youngs_modulus_gpa": 175.853, "mean_coordination": 12.38, "mean_bond_length_angstrom": 2.801, "formation_energy_ev_per_atom": -0.083, "bulk_modulus_gpa": 226.567, "shear_modulus_gpa": 64.15, "failures": [], "structure_from_the_learned_potential": {"cubic_cell_side_angstrom": 11.428, "positions_angstrom": {"Mo": [[5.569, 4.13, 7.832], [9.645, 5.596, 6.142], [5.046, 6.805, 2.417], [3.338, 4.613, 1.539], [7.04, 3.277, 0.693], [2.719, 9.817, 10.019], [0.867, 2.896, 3.365], [5.938, 11.357, 5.966], [5.594, 4.242, 3.104], [6.096, 6.712, 4.731], [6.814, 5.689, 10.019], [10.257, 1.097, 4.101], [11.219, 7.296, 9.805], [2.912, 5.122, 4.248], [10.912, 6.514, 0.925], [6.187, 0.934, 11.174], [10.714, 8.41, 7.013], [5.956, 1.295, 2.912], [5.282, 9.911, 10.794], [8.219, 8.351, 5.122], [1.222, 0.216, 2.685], [1.464, 7.148, 5.541], [7.87, 5.832, 1.37], [10.864, 1.219, 0.952], [8.296, 10.213, 0.235], [0.388, 0.79, 9.707], [7.257, 10.963, 8.847], [3.858, 1.993, 7.725], [3.335, 2.269, 3.208], [9.854, 3.653, 1.681], [2.172, 6.849, 2.309], [5.39, 9.547, 3.839], [6.919, 6.364, 7.192], [4.326, 3.775, 10.332], [6.07, 8.923, 6.8], [8.325, 1.052, 1.789], [5.2, 2.257, 5.415], [3.826, 11.321, 1.567], [0.953, 2.118, 7.255], [8.006, 10.508, 3.581], [3.562, 0.951, 10.261], [9.534, 8.25, 2.279], [7.427, 4.011, 5.512], [1.767, 0.497, 5.311], [2.097, 7.513, 8.478], [0.517, 4.277, 5.773], [11.218, 9.602, 0.02], [2.048, 2.364, 0.566], [8.537, 5.827, 3.719], [11.126, 11.278, 6.954], [4.082, 6.71, 6.666], [2.482, 4.642, 7.573], [8.956, 1.841, 10.576], [10.889, 9.951, 4.436], [10.877, 3.907, 8.586], [6.947, 8.329, 9.51], [9.231, 4.847, 10.637], [4.037, 7.115, 11.104], [9.637, 2.482, 6.407], [8.643, 10.928, 6.324], [7.224, 1.867, 7.518], [1.8, 5.307, 10.567], [9.171, 6.641, 8.641], [2.378, 9.556, 3.721], [9.58, 9.943, 9.292], [3.607, 9.52, 6.418], [11.42, 5.64, 3.456]], "Si": [[7.18, 8.073, 2.824], [1.272, 9.555, 6.125], [10.456, 7.511, 4.609], [1.959, 2.96, 9.462], [0.284, 6.062, 7.614], [11.242, 3.228, 10.922], [8.977, 7.724, 11.089], [8.321, 4.243, 8.011], [7.834, 3.256, 3.065], [2.673, 2.931, 5.545], [0.523, 8.773, 2.296], [0.572, 9.654, 8.828], [4.171, 5.884, 9.003], [5.52, 5.195, 0.648], [4.587, 2.409, 1.042], [3.784, 8.86, 1.6], [6.419, 7.732, 0.426], [8.334, 8.722, 7.54], [1.631, 11.297, 0.273], [9.966, 3.723, 4.277], [9.528, 0.975, 8.401], [6.279, 10.564, 1.633], [10.13, 10.674, 2.164], [3.716, 7.649, 4.41], [4.799, 11.032, 8.379], [7.75, 1.421, 4.874], [3.969, 0.075, 4.251], [2.292, 11.345, 7.901], [4.502, 8.396, 8.725], [0.874, 4.533, 1.408], [1.647, 7.826, 11.41], [4.951, 4.679, 5.547], [6.821, 3.048, 9.7]]}}, "structure_relaxed_by_dft": {"cubic_cell_side_angstrom": 11.423, "positions_angstrom": {"Mo": [[5.617, 4.105, 7.837], [9.69, 5.602, 6.184], [5.112, 6.838, 2.345], [3.434, 4.642, 1.437], [7.099, 3.216, 0.522], [2.742, 9.8, 9.966], [0.784, 2.792, 3.577], [5.92, 0.001, 5.937], [5.556, 4.272, 3.058], [6.127, 6.744, 4.692], [6.854, 5.674, 9.892], [10.325, 1.008, 4.199], [11.247, 7.39, 9.832], [2.929, 5.042, 4.265], [10.952, 6.476, 0.998], [6.312, 0.785, 11.417], [10.682, 8.403, 7.047], [5.982, 1.31, 2.94], [5.245, 9.892, 10.808], [8.261, 8.406, 5.106], [1.198, 0.086, 2.595], [1.504, 7.16, 5.551], [7.913, 5.768, 1.289], [10.873, 1.295, 0.998], [8.244, 10.18, 0.31], [0.265, 0.823, 9.716], [7.122, 11.138, 8.961], [3.851, 1.966, 7.75], [3.264, 2.284, 3.131], [9.87, 3.724, 1.677], [2.183, 6.762, 2.286], [5.395, 9.545, 3.912], [6.912, 6.357, 7.185], [4.223, 3.892, 10.273], [6.062, 8.946, 6.781], [8.396, 1.15, 1.957], [5.161, 2.348, 5.295], [3.825, 11.309, 1.616], [0.916, 2.117, 7.19], [8.016, 10.512, 3.6], [3.735, 0.978, 10.243], [9.543, 8.249, 2.273], [7.468, 4.078, 5.47], [1.718, 0.459, 5.272], [2.081, 7.497, 8.499], [0.572, 4.348, 5.788], [11.257, 9.634, 0.03], [2.096, 2.392, 0.53], [8.52, 5.881, 3.712], [11.061, 11.243, 6.997], [4.068, 6.718, 6.608], [2.474, 4.673, 7.576], [9.017, 1.902, 10.662], [10.854, 9.924, 4.441], [10.901, 3.87, 8.597], [6.911, 8.284, 9.495], [9.347, 4.897, 10.622], [4.06, 7.13, 11.073], [9.705, 2.506, 6.357], [8.591, 10.917, 6.353], [7.212, 1.925, 7.32], [1.732, 5.33, 10.605], [9.197, 6.641, 8.646], [2.409, 9.586, 3.735], [9.464, 9.935, 9.33], [3.568, 9.526, 6.515], [0.007, 5.643, 3.478]], "Si": [[7.183, 8.128, 2.793], [1.238, 9.538, 6.138], [10.472, 7.487, 4.638], [1.937, 2.924, 9.426], [0.28, 6.054, 7.682], [11.322, 3.291, 10.962], [9.014, 7.749, 11.109], [8.339, 4.2, 8.057], [7.792, 3.389, 2.973], [2.678, 2.892, 5.568], [0.564, 8.76, 2.306], [0.51, 9.694, 8.867], [4.194, 5.924, 8.935], [5.606, 5.205, 0.543], [4.647, 2.409, 0.989], [3.771, 8.838, 1.608], [6.488, 7.73, 0.424], [8.312, 8.709, 7.551], [1.666, 11.346, 0.193], [9.911, 3.763, 4.266], [9.444, 1.02, 8.394], [6.221, 10.431, 1.746], [10.125, 10.666, 2.143], [3.711, 7.624, 4.34], [4.699, 10.914, 8.311], [7.806, 1.455, 4.783], [3.959, 0.126, 4.279], [2.215, 11.379, 7.907], [4.5, 8.353, 8.707], [0.962, 4.442, 1.538], [1.685, 7.845, 0.007], [5.043, 4.758, 5.549], [6.068, 2.256, 9.511]]}}, "run_times": ["tight r²SCAN relaxation in our DFT code, 6 runs (100 atoms): 20 to 61 s each on 16 vCPUs (AMD EPYC).", "r²SCAN relaxations in our DFT code at a strain of each sign, 22 runs (100 atoms): 57 to 205 s each on 16 vCPUs (AMD EPYC, Intel Xeon)."]}